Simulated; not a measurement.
{"formula": "Tm4O4(BO3)Cl", "space_group": "P2_1/c", "property": "point defect", "of": {"defect": "Eu on Tm's site", "site": ["Tm", "4e", 0.3178, 0.6147, 0.7778]}, "method": {"name": "r²SCAN supercell at one k-point, searched from several starting structures in PBEsol, relaxed in VASP, given its energies by single points in our DFT code, corrected for its size, and set against HSE06's band edges", "program": "VASP 6.6.1 for the supercells' structures, with our DFT code for their energies, our DFT code for the band edges and the permittivity, and pydefect 0.10.1 for the correction", "known_error": "Levels of a 4f shell weren't checked against measurement, but in r²SCAN Eu's lay 1.1 and 2.9 eV nearer the valence band, in two crystals, than an empirical model of spectra puts them; formation energies were 0.5 eV off for Schottky and Frenkel pairs, nearly all in halides, and a like calculation of neutral oxygen vacancies was 0.8 eV off. All those tests but the oxygen vacancies' had VASP's energies for the supercells, and not our DFT code's. The cells weren't relaxed again in our DFT code, which would usually change the energies only slightly. A capture's relaxation and emission peak are more sensitive to that."}, "notes": ["Aligned by the mean electrostatic potential, HSE06's valence-band top lies 0.73 eV below r²SCAN's, and its conduction-band bottom 0.27 eV above r²SCAN's, whose gap is 5.53 eV with the supercell's settings. The 4f electrons of Tm are held in the core, so any band edge, level or trapping that they would bring is left out. Unless it is said below, a deep level stays put while those edges move, so its depth changes by that edge's shift.", "Where Eu has a partly filled d or f shell, its levels are less sure, since r²SCAN misplaces such a shell. Spin–orbit coupling is left out, though it is strong in the f shell of Eu.", "The remaining notes are on the crystal's structure and ground state.", "Tm is calculated as trivalent, with its 4f electrons held in the core, so their moment and levels are left out. Its PAW file is pslibrary's, regenerated with an added f projector that was set by agreement with VASP.", "Tm's empty 4f level may really lie below the conduction band, and narrow the gap.", "The gap in r²SCAN is usually too narrow, unless a real 4f level lies inside it."], "caution": "Some of these results are doubtful; see the notes after them.", "structure": {"cell": {"a": 8.403, "b": 7.875, "c": 11.953, "beta": 118.92}, "sites": [["Tm", "4e", 0.0677, 0.1403, 0.4184], ["Tm", "4e", 0.0722, 0.6169, 0.4067], ["Tm", "4e", 0.295, 0.1239, 0.7768], ["Tm", "4e", 0.3178, 0.6147, 0.7778], ["B", "4e", 0.3701, 0.1317, 0.0859], ["O", "4e", 0.04, 0.1226, 0.5971], ["O", "4e", 0.0765, 0.6205, 0.5928], ["O", "4e", 0.1809, 0.1176, 0.2825], ["O", "4e", 0.1874, 0.6374, 0.2716], ["O", "4e", 0.2705, 0.1091, 0.9559], ["O", "4e", 0.3869, 0.2072, 0.6334], ["O", "4e", 0.4415, 0.5022, 0.6674], ["Cl", "4e", 0.3802, 0.6552, 0.0293]], "relaxed_in": "r²SCAN", "starting_structure": "a calculated one from the Materials Project"}, "values": {"host_band_gap_eV": 6.53, "stable_charges": [1, 0, -1, -2], "transition_levels": [{"charges": "+1/0", "above_valence_band_eV": 0.68, "below_conduction_band_eV": 5.86}, {"charges": "0/-1", "above_valence_band_eV": 3.56, "below_conduction_band_eV": 2.97}, {"charges": "-1/-2", "above_valence_band_eV": 6.15, "below_conduction_band_eV": 0.38}], "formation_energy_with_fermi_level_at_valence_band_top_eV": {"+2": null, "+1": -0.42, "0": 0.26, "-1": 3.82, "-2": 9.97}, "formation_energy_with_fermi_level_in_mid_gap_eV": 0.26, "growth_for_these_energies": {"favours_the_defect": "most", "chemical_potentials_from_elements_at_0_K_eV": {"Eu": -6.16, "Tm": -8.0}, "in_equilibrium_with": ["Cl₂ gas at 1000 K and 1 bar", "solid Tm₂O₃ from the Materials Project", "solid TmOCl from the Materials Project", "solid Eu₂Cl₅ (structure by analogy)"]}, "unpaired_electrons_outside_4f_shells": {"+1": 5, "0": 6, "-1": 7, "-2": 8}, "capture_of_a_carrier": {"charge_before": -1, "captures": "hole", "zero_phonon_line_eV": 3.56, "relaxation_energy_eV": null, "mean_phonon_energy_meV": null, "huang_rhys_factor": null, "classical_barrier_to_nonradiative_capture_eV": null, "emission_peak_if_radiative_eV": null, "emission_width_at_300_K_eV": null}}, "ground_state": {"method": "r²SCAN", "program": "our DFT code", "energy_above_hull_meV_per_atom": 2, "magnetic_order_without_4f_moments": "none"}, "notes_on_the_results": {"notes": ["Charges from +2 to −2 were calculated, in a supercell of 104 atoms whose images lie 11.5 Å apart. There, at one mean-value k-point, away from Γ, VASP relaxed 19 defect structures with PBEsol, and then, with r²SCAN, the best at each charge that the defect held. A relaxation stops, often at its first step in the second functional, once it is predicted to gain under 4 meV more in the first or 8 meV in the second, and that gain is counted. One that runs out of steps may have up to 50 meV left. The size correction (after Kumagai and Oba) uses a static permittivity of 9.2 to 12.7 by axis. Of three sites it is on the one that is lowest at a charge of 0, by 0.02 and 0.15 eV in PBEsol. Its other charges were started only there, and on another site its levels may differ. Of the four sites that Tm has, only three were calculated.", "The formation energies and levels are from single points in our DFT code with r²SCAN, at the same k-point, on the structures that VASP relaxed: the perfect cell's and the defect's at charges of +2, +1, 0, −1 and −2. The elements' energies are our DFT code's too, as the chemical potentials are. The structures, the spins, the orbitals that decide which states count and the relaxation that follows a capture are VASP's. So are r²SCAN's own gap and band edges above, and the energy by which the perfect crystal traps a carrier, which therefore compares only roughly with the energies here. Our DFT code holds the 4f electrons of Tm in the core too, with an f projector that was set by agreement with VASP.", "At a charge of 0, with six unpaired electrons and 98% of the atoms' spin on one Eu, it has 5 O at 2.25 to 2.43 Å and 1 Cl at 2.86 Å, where Tm had 5 O at 2.16 to 2.30 Å and 1 Cl at 2.81 Å. At a charge of −1, with seven unpaired electrons and 98% of the atoms' spin on one Eu, it has 5 O at 2.38 to 2.53 Å and 2 Cl at 2.93 to 3.15 Å, where Tm had 5 O at 2.16 to 2.30 Å and 2 Cl at 2.81 to 3.26 Å. At a charge of +1, with five unpaired electrons and 85% of the atoms' spin on one Eu, it has 5 O at 2.22 to 2.40 Å and 1 Cl at 2.83 Å, where Tm had 5 O at 2.16 to 2.30 Å and 1 Cl at 2.81 Å. At a charge of −2, with eight unpaired electrons and 89% of the atoms' spin on one Eu, it has 5 O at 2.37 to 2.56 Å and 2 Cl at 2.91 to 3.17 Å, where Tm had 5 O at 2.16 to 2.30 Å and 2 Cl at 2.81 to 3.26 Å.", "The competing phases have Tm only as trivalent, so a real phase with another valence could raise the defect's least cost. These energies put the crystal 2 meV per atom above its competing phases of other formulas, which is within the functional's error, so it is taken as level with them, which narrows the chemical potentials' range or fixes them.", "At a charge of −1 the defect can capture a hole from the valence-band top, which frees 3.56 eV. The energy that the atoms then give to phonons is uncertain, since before they move the captured carrier may lie partly in a band, so it isn't given, and nor is what follows from it. Any error in HSE06's gap passes into these energies. Transitions within Eu's own d or f shells weren't calculated. The hole is taken from its band's edge, though by this method it first traps itself in this crystal, by 0.88 eV, which would lower the zero-phonon line by as much.", "Cl₂ and O₂ are taken as no richer than at 1000 K and 1 bar, and all else is at 0 K. With the Fermi level near enough to the valence-band top, or less than 2.71 eV below the conduction-band bottom, its energy is below zero, so it would form until it had pushed the Fermi level back.", "At a charge of +2, where it isn't stable, the last carriers may be the band's own, which only so small a cell holds near the defect. The level (+1/0) lies inside r²SCAN's own valence band, and would leave the gap if it moved with that edge to HSE06's. By this method, the last hole at a charge of +1 is bound hardly more deeply, if at all, than one that traps itself in the perfect crystal, which gains 0.88 eV with its self-interaction avoided. So it may belong or pass to the host, and that charge may not be stable. By this method, the last electron at a charge of −2 is bound hardly more deeply, if at all, than one that traps itself in the perfect crystal, which gains perhaps 0.82 eV with its self-interaction avoided. So it may belong or pass to the host, and that charge may not be stable. Each charge's spin was set by Hund's rule. An electron that might trap itself beside it wasn't sought. Only the nearest neighbours are listed, so longer bonds may be left out. HSE06 often makes so wide a gap too narrow, by a few tenths of an eV or, in the widest, by over 2 eV, so levels may lie further from one edge or both than is given, and one just inside the true gap may be missed. The edges' error also passes into the formation energies of charged states, and of those with a shallow or localised carrier.", "With two or more holes, this defect may have a lower structure than the search found, since the atoms around it can then bond or move in more ways than were tried. So the values that this is likeliest to change aren't given, and the others are for the structures that were found."]}, "run_times": {"this_property": ["Our DFT code, r²SCAN single point (52 atoms, 18 k-points): 16 s on 16 vCPUs (AMD EPYC).", "Our DFT code, HSE06 single point with band energies (52 atoms, 12 k-points, bands at 1 k-point): 3.5 min on 32 vCPUs (AMD EPYC).", "Our DFT code, r²SCAN single point with band energies (52 atoms, 30 k-points, bands at 4 k-points): 17 s on 16 vCPUs (AMD EPYC).", "Our DFT code, r²SCAN DFPT Γ-point phonons, permittivity and Born charges with their ground state (52 atoms, 18 k-points, 32-point k-mesh for the field's response in a reduced basis): 62 min on 16 vCPUs (AMD EPYC).", "pydefect, finite-size charge corrections, 19 runs: 2 to 4 s each on 4 vCPUs, summing to 47 s.", "Our DFT code, r²SCAN single point, 6 runs (104 atoms, 1 k-point): from 27 s (spin-polarised) to 2.0 min (spin-polarised, charged cell) on 16 vCPUs (Intel Xeon), summing to 6.7 min.", "Its runs, timed or not, include those on the perfect crystal, and any on an element, but not those behind its hull of competing phases."]}}